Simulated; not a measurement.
{"formula": "PtAl3", "space_group": "P2_1/m", "property": "optical response and colour of a metal", "method": {"name": "r²SCAN", "program": "dft", "known_error": "In our tests on 21 metals, its reflectance near 633 nm missed the measured one by 4 percentage points in the median, but by 19 to 28 in copper, TiN and AuAl₂, and in an earlier test by 38 in VN."}, "notes": ["The spectrum is that of independent particles, without local fields or spin–orbit coupling. The free electrons' damping isn't calculated, but taken as 0.1 eV. The transitions between bands are smeared by 0.1 eV, and their lifetimes, which would smooth peaks and dips, are left out.", "A reflectance is a flat surface's at normal incidence, and the colour is that of its mirror reflection in daylight. They and ε are means over polarisations. The film is free-standing and has that mean ε, and the sunlight is AM1.5G. The sphere is far smaller than the wavelength, and a value for a range is a mean over photon energy.", "The lowest plasmon is taken as the first energy at which ε₁ rises through zero with an ε₂ under 2, or under 5 if that zero is sharp. The strongest peak of energy loss can lie far higher. Over 8 eV ε₁ often grazes zero, so the plasmon can be many eV wide, and another zero could have counted. Its energy hasn't been tested against measurement."], "caution": "The crystal's structure or ground state is in some doubt; see the notes after the results.", "structure": {"cell": {"a": 3.795, "b": 7.82, "c": 4.755, "beta": 112.45}, "sites": [["Pt", "2e", 0.2152, 0.25, 0.444], ["Al", "2e", 0.9169, 0.25, 0.8675], ["Al", "4f", 0.3569, 0.5462, 0.7156]], "relaxed_in": "r²SCAN", "starting_structure": "a calculated one from the Alexandria database"}, "values": {"unscreened_plasma_energy_of_free_electrons_eV": 5.39, "least_unscreened_plasma_energy_over_polarisations_eV": 4.56, "polarisation_of_plasmon_and_onset": "in the direction in which the crystal conducts best", "lowest_plasmon_eV": 18.19, "interband_onset_eV": null, "reflectance_percent": {"450 nm": 59, "550 nm": 57, "633 nm": 61, "650 nm": 61}, "permittivity_at_633_nm": {"ε1": -3.8, "ε2": 24}, "interband_ε2": {"0.5 eV": 28, "0.75 eV": 35, "1 eV": 27, "1.25 eV": 30, "1.5 eV": 34, "2 eV": 23, "3 eV": 17, "5 eV": 7.1}, "plasmonic_quality_−ε1/ε2_at_633_nm": 0.16, "colour_CIELAB": {"L*": 81, "a*": 2, "b*": -1, "C*": 2}, "sunlight_absorbed_by_an_opaque_piece_percent": 38, "daylight_through_a_10_nm_film_percent": 19, "width_of_hyperbolic_range_eV": 0.0, "absorption_of_a_small_sphere_in_water_um2_per_um3": {"400 to 700 nm": 13, "700 to 1350 nm": 4.2}, "mean_interband_ε2_from_800_to_2500_nm": 31}, "ground_state": {"method": "r²SCAN", "program": "dft", "energy_above_hull_meV_per_atom": 57, "magnetic_order": "none"}, "notes_on_the_results": {"notes": ["The free electrons' plasma energy is 5.39 eV (5.8 at 7° from a, 5.7 along b and 4.6 nearly perpendicular to the ab plane). The plasmon is given for light polarised in the direction in which the crystal conducts best. With the transitions between bands, the lowest plasmon lies at 18.19 eV, where that polarisation's ε₁ rises through zero and ε₂, with the free electrons' part, is 0.44.", "Up to 8 eV, the mean ε₂ of the transitions between bands has local peaks of 35 at 0.8 eV and 35 at 1.5 eV. For light polarised in the direction in which the crystal conducts best, the ε₂ of the transitions between bands is already over 1 at 0.3 eV, the lowest energy that is looked at, so no onset is given. A clear window, in which it stays under 1 just above the plasmon, is looked for only where the plasmon lies under 5 eV.", "At 633 nm, by axis, ε is −7.7 + 22i along b, −6.8 + 23i nearly perpendicular to the bc plane and 3.2 + 28i at 7° from c. Depending on the polarisation, the reflectance runs from 58 to 63%, a contrast of 5 points.", "The absorption of a small sphere of it in water has no strong, clear peak between 0.5 and 5 eV, but rises to 76 μm² per μm³ by 5 eV. The sphere's plasmon needs ε₁ near −3.5 and a small ε₂.", "From 0.99 eV to 2.26 eV, ε₁ is negative for one polarisation and positive for another. But to count as hyperbolic it has to be larger in size than ε₂ in both, and no such range is 0.05 eV wide. Within that stretch it comes nearest at 1.08 eV, where ε is −10 + 31i at 8° from a and 7.6 + 21i nearly perpendicular to the ab plane.", "The remaining notes are on the crystal's structure and ground state.", "Another structure of this formula, one built by analogy with a form of NiAl₃, in space group Pnma, lies 22 meV per atom below the crystal."]}, "run_times": {"this_property": ["r²SCAN single point with independent-particle optics (8 atoms, 432 k-points, 216-point k-mesh for the optics, 78 bands, k·p interpolation between the k-points): 52 s on 4 vCPUs (AMD EPYC)."]}}